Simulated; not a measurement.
{"formula": "Ba6PtAgAu2", "space_group": "R3", "property": "electric field gradients and quadrupole couplings", "method": {"name": "r²SCAN", "program": "dft", "known_error": "These runs use's own PAW data, which differ from the ground state's."}, "notes": ["The gradients are for atoms at rest. Vzz is the tensor's principal value of largest size. A coupling is the size of eQVzz/h, for the isotope's tabulated quadrupole moment Q (Stone, IAEA, INDC(NDS)-0833, 2021). A site's number counts its element's sites in the structure's order.", "Spin–orbit coupling is left out, which can move the gradients at and beside Pt and Au. In our tests it moved some heavy elements' by next to nothing, and Bi's in Bi₂Se₃ by over half.", "We haven't compared a gradient at Pt with measurement, so the known error doesn't cover it."], "caution": "Some of these results are doubtful; see the notes after them.", "structure": {"cell": {"a": 8.122, "c": 22.843}, "sites": [["Ba", "9b", 0.0038, 0.3238, 0], ["Ba", "9b", 0.0055, 0.6919, 0.8396], ["Pt", "3a", 0, 0, 0.923], ["Ag", "3a", 0, 0, 0.4221], ["Au", "3a", 0, 0, 0.2527], ["Au", "3a", 0, 0, 0.7454]], "relaxed_in": "r²SCAN", "starting_structure": "a calculated one from the Alexandria database"}, "values": {"sites": {"Ba1": {"Vzz_1e21_V_per_m2": 6.07, "asymmetry": 0.82, "isotope": "137Ba", "quadrupole_coupling_size_MHz": 34.6, "highest_NQR_line_MHz": 19.1}, "Ba2": {"Vzz_1e21_V_per_m2": 5.67, "asymmetry": 0.45, "isotope": "137Ba", "quadrupole_coupling_size_MHz": 32.3, "highest_NQR_line_MHz": 16.7}, "Pt": {"Vzz_1e21_V_per_m2": -0.58, "asymmetry": 0.0}, "Ag": {"Vzz_1e21_V_per_m2": -0.45, "asymmetry": 0.0}, "Au1": {"Vzz_1e21_V_per_m2": -2.63, "asymmetry": 0.0, "Vzz_axis": "along c", "isotope": "197Au", "quadrupole_coupling_size_MHz": 34.8, "highest_NQR_line_MHz": 17.4}, "Au2": {"Vzz_1e21_V_per_m2": 1.26, "asymmetry": 0.0, "Vzz_axis": "along c", "isotope": "197Au", "quadrupole_coupling_size_MHz": 16.6, "highest_NQR_line_MHz": 8.31}}}, "ground_state": {"method": "r²SCAN", "program": "dft", "energy_above_hull_meV_per_atom": 36, "magnetic_order": "none"}, "notes_on_the_results": {"notes": ["By Löwdin's projections in the DFT code, Au1's d orbitals hold 9.71 electrons, and dxy + dx²−y² − (dxz + dyz)/2 − dz² is −0.01, with z along the axis of Vzz; Au2's d orbitals hold 9.72 electrons, and dxy + dx²−y² − (dxz + dyz)/2 − dz² is 0.00, with z along the axis of Vzz. These counts move charge from anions to cations, so they compare only between sites with like neighbours, and to about 0.03 electron. A positive imbalance makes Vzz more positive, but uneven p orbitals, which aren't counted, often outweigh it.", "The gradient at Pt is what is left of large parts that cancel.", "The gradient at Au1 and Au2 is less sure than the known error says. Those of linear gold(I) were 11 to 38% too small, and those of square-planar gold(III) up to 1.9 mm/s off, most of all where the measured one is near zero.", "At Ba1, Ba2, Pt and Ag, a coarser mesh of k-points may change the gradient by up to a quarter, or by 0.04 × 10²¹ V/m² where it is small.", "Where the asymmetry is near 1, Vzz's sign and axis say little."]}, "run_times": {"this_property": ["r²SCAN single point with electric field gradients (10 atoms, 10×10×10 k-mesh): 1.8 min on 16 vCPUs (Intel Xeon).", "r²SCAN single point with electric field gradients on a coarser k-mesh as a check (10 atoms, 448 k-points): 2.1 min on 4 vCPUs (Intel Xeon).", "r²SCAN single point (10 atoms, 6×6×6 k-mesh): 24 s on 16 vCPUs (AMD EPYC).", "Together these used 44 vCPU-minutes."]}}